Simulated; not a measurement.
{"material": "amorphous Pr₀.₇Al₀.₃O₁.₅ on GaN", "family": "amorphous insulators on GaN and silicon carbide", "design": {"channel": "GaN", "host": "Pr", "guest": "Al", "share": 0.3, "nitrogen": 0}, "what": "one cell of amorphous Pr₀.₇Al₀.₃O₁.₅", "formula": "Al12Pr28O60", "method": "Quenched from the melt with the learned potential PET-MAD, which also gave the vibrations, and relaxed with its cell in r²SCAN (our DFT code). The gap with vibrations is from one snapshot, so its difference from the gap at rest is noisy. A gap is at Γ. It passes over one filled level for every 20 anions, and up to as many empty ones that are spread over fewer than ten atoms. The optical permittivity is from r²SCAN in VASP.", "check_against_measurements": {"summary": "Barriers for holes were compared with 18 photoemission values from three groups, mostly of simple oxides on GaN. A change of insulator within one group's values was 0.63 eV off, against 1.03 eV for predicting no change, but among the metal oxides alone it was hardly better than predicting no change. Barriers for electrons failed the same check (1.6 eV off, no better than no change), and oxynitrides, the interface's own dipole and the other properties are unchecked.", "properties": {"barrier for holes": {"bar": "missed, with an error in a change of 0.63 eV, where 0.5 was allowed and predicting no change gives 1.03", "least_change_taken_as_resolved": "0.65 eV"}}, "failed": {"barrier for electrons": "an error in a change of 1.63 eV, against a bar of 0.50 and 1.60 for predicting no change"}}, "known_limit": "Against 12 measured cases on GaN and SiC, ten of this method's conduction edges were within about 0.8 eV, as often high as low. MgO's was about 3 eV too low, and that of an oxide of Al and Ti 1.5 eV too high. So a change in the barrier for electrons between insulators was no better than predicting none. Where our DFT code holds a lanthanide's 4f shell in the core, it uses pslibrary's PAW files with an added f projector. That projector was set by agreement with VASP, so a repeat in VASP isn't wholly independent.", "caveats": ["The learned potential treated Pr as La. DFT has Pr with its 4f shell in the core, so the edges leave out any 4f levels.", "By our own rule, a cell is partly crystallised if its cations' strongest Bragg peak is over half a perfect crystal's. Glassy ones have 0.15 to 0.4 of it, and some lie between.", "The hybrid's gaps of these glasses can miss those of real films by about 2 eV either way. Silica's is 9.9 eV against a measured 8.9 (Afanas'ev and Stesmans, 2000), and MgO's barriers on GaN are 2.3 eV for holes and 0.1 for electrons, against a measured 1.2 and 2.8 (Supardan and colleagues, 2019)."], "quench_ps": 13.8, "partly_crystallised": false, "density_g_cm3": 5.726, "optical_permittivity_zz": 3.85, "gap_ev": {"r2scan": 3.894, "hse06": 4.843, "dielectric_dependent_pbe0": 5.666, "dielectric_dependent_pbe0_with_vibrations": 5.408}, "cations": {"Al": {"anions_around": 4.083, "median_bond_angstrom": 1.767}, "Pr": {"anions_around": 7.107, "median_bond_angstrom": 2.489}}, "largest_force_left_ev_angstrom": 0.018, "structure_from_learned_potential": {"lattice_angstrom": [[11.621, 0.0, 0.0], [0.0, 11.621, 0.0], [0.0, 0.0, 11.621]], "sites_fractional": [["O", 0.3327, 0.5321, 0.3914], ["Pr", 0.8555, 0.9893, 0.4654], ["O", 0.2075, 0.8023, 0.5555], ["O", 0.3043, 0.1176, 0.669], ["Pr", 0.5536, 0.4779, 0.4606], ["Pr", 0.8457, 0.6082, 0.4672], ["O", 0.6174, 0.3223, 0.8269], ["Pr", 0.4574, 0.537, 0.87], ["O", 0.1073, 0.0347, 0.485], ["O", 0.6578, 0.1175, 0.4323], ["Al", 0.7201, 0.1657, 0.1208], ["O", 0.0734, 0.6222, 0.4699], ["Pr", 0.5094, 0.2444, 0.9664], ["O", 0.765, 0.9405, 0.6308], ["O", 0.8338, 0.8875, 0.0125], ["Al", 0.1422, 0.619, 0.1072], ["Al", 0.2953, 0.8289, 0.1908], ["Pr", 0.2079, 0.0757, 0.2069], ["O", 0.4618, 0.2824, 0.4822], ["Pr", 0.5637, 0.972, 0.3093], ["O", 0.1583, 0.0072, 0.848], ["O", 0.7326, 0.4581, 0.3567], ["Pr", 0.9499, 0.3239, 0.9819], ["Al", 0.5415, 0.7678, 0.0869], ["O", 0.8112, 0.2847, 0.1139], ["O", 0.8551, 0.3542, 0.8143], ["O", 0.9429, 0.8117, 0.5146], ["O", 0.6291, 0.6589, 0.1453], ["O", 0.5123, 0.4437, 0.2731], ["Pr", 0.7468, 0.1772, 0.7503], ["Pr", 0.0634, 0.1017, 0.6888], ["O", 0.5875, 0.2215, 0.1668], ["Al", 0.9446, 0.5779, 0.1587], ["O", 0.3557, 0.3292, 0.8427], ["O", 0.4935, 0.4468, 0.0439], ["O", 0.0751, 0.5049, 0.1876], ["O", 0.9158, 0.8082, 0.7945], ["O", 0.9744, 0.1621, 0.3365], ["O", 0.426, 0.9088, 0.6994], ["Pr", 0.7993, 0.8177, 0.1974], ["Pr", 0.0127, 0.4077, 0.6808], ["Al", 0.0981, 0.1766, 0.4325], ["Al", 0.9392, 0.0759, 0.2115], ["O", 0.7256, 0.8653, 0.3748], ["O", 0.8816, 0.1687, 0.5911], ["O", 0.487, 0.8734, 0.4659], ["Pr", 0.4137, 0.263, 0.2783], ["O", 0.681, 0.9114, 0.8341], ["Pr", 0.8607, 0.6373, 0.8892], ["Pr", 0.3137, 0.9683, 0.5055], ["O", 0.4171, 0.0709, 0.8796], ["O", 0.0271, 0.1133, 0.0914], ["O", 0.9745, 0.9318, 0.2525], ["O", 0.2015, 0.4754, 0.6068], ["O", 0.3966, 0.0752, 0.3305], ["O", 0.861, 0.5072, 0.0571], ["O", 0.0813, 0.2608, 0.8224], ["Pr", 0.0859, 0.7944, 0.3712], ["Al", 0.4326, 0.0584, 0.7303], ["O", 0.3205, 0.2006, 0.1006], ["O", 0.6683, 0.595, 0.854], ["O", 0.2477, 0.9131, 0.0741], ["Al", 0.8188, 0.9202, 0.7707], ["O", 0.0105, 0.6883, 0.0694], ["O", 0.4644, 0.4935, 0.6527], ["Pr", 0.3168, 0.629, 0.5734], ["O", 0.2207, 0.6974, 0.2067], ["Al", 0.5787, 0.1988, 0.5317], ["Pr", 0.0299, 0.9117, 0.9657], ["O", 0.6751, 0.3146, 0.5689], ["Pr", 0.1346, 0.4503, 0.3996], ["O", 0.5501, 0.1235, 0.6602], ["O", 0.2389, 0.5707, 0.0048], ["O", 0.1433, 0.7677, 0.8725], ["Pr", 0.6037, 0.8263, 0.6108], ["O", 0.8996, 0.0427, 0.8112], ["O", 0.8923, 0.6546, 0.2743], ["Pr", 0.817, 0.2836, 0.4193], ["O", 0.881, 0.579, 0.6766], ["Pr", 0.6768, 0.4536, 0.1532], ["O", 0.201, 0.2396, 0.3384], ["O", 0.6563, 0.6322, 0.5512], ["O", 0.4396, 0.7891, 0.2009], ["O", 0.0555, 0.5491, 0.8323], ["O", 0.1143, 0.263, 0.556], ["Pr", 0.2402, 0.1789, 0.9146], ["Pr", 0.0458, 0.7272, 0.6629], ["Pr", 0.6948, 0.4704, 0.7114], ["Al", 0.7011, 0.9556, 0.9758], ["O", 0.7871, 0.0636, 0.2094], ["Al", 0.1821, 0.6198, 0.8721], ["O", 0.6939, 0.1087, 0.9812], ["O", 0.2456, 0.902, 0.3125], ["O", 0.9423, 0.4224, 0.4804], ["O", 0.4522, 0.7236, 0.9746], ["Pr", 0.33, 0.3226, 0.6444], ["Pr", 0.4007, 0.5736, 0.1848], ["O", 0.6153, 0.8992, 0.089], ["Pr", 0.3275, 0.8584, 0.8779], ["O", 0.3012, 0.6403, 0.7793]]}, "structure_after_r2scan": {"lattice_angstrom": [[11.791, -0.026, -0.104], [-0.026, 11.127, -0.094], [-0.104, -0.094, 11.561]], "sites_fractional": [["O", 0.3483, 0.5556, 0.3896], ["Pr", 0.8533, 0.9876, 0.459], ["O", 0.2106, 0.8075, 0.5622], ["O", 0.3059, 0.1266, 0.6768], ["Pr", 0.5476, 0.4857, 0.4583], ["Pr", 0.843, 0.621, 0.4581], ["O", 0.6199, 0.3043, 0.8172], ["Pr", 0.4738, 0.5432, 0.8708], ["O", 0.1142, 0.0306, 0.4891], ["O", 0.6755, 0.1014, 0.4444], ["Al", 0.7026, 0.1529, 0.1569], ["O", 0.0494, 0.6387, 0.4416], ["Pr", 0.5215, 0.2447, 0.9675], ["O", 0.7706, 0.9486, 0.6359], ["O", 0.8391, 0.8884, 0.0129], ["Al", 0.1426, 0.6244, 0.1153], ["Al", 0.289, 0.8517, 0.1904], ["Pr", 0.1746, 0.1003, 0.1893], ["O", 0.4504, 0.3021, 0.4862], ["Pr", 0.5688, 0.9506, 0.3197], ["O", 0.1593, 0.01, 0.8472], ["O", 0.7219, 0.4709, 0.3715], ["Pr", 0.9015, 0.254, 0.95], ["Al", 0.5359, 0.7844, 0.0856], ["O", 0.7763, 0.2837, 0.1917], ["O", 0.8448, 0.3452, 0.7803], ["O", 0.9512, 0.8264, 0.5271], ["O", 0.6055, 0.6699, 0.1615], ["O", 0.5102, 0.4293, 0.2669], ["Pr", 0.735, 0.166, 0.7006], ["Pr", 0.0634, 0.0924, 0.6887], ["O", 0.5576, 0.1565, 0.1788], ["Al", 0.949, 0.5445, 0.1395], ["O", 0.3643, 0.3442, 0.8411], ["O", 0.5103, 0.4443, 0.0427], ["O", 0.0833, 0.5037, 0.1946], ["O", 0.9225, 0.8077, 0.7973], ["O", 0.9817, 0.1551, 0.3327], ["O", 0.4209, 0.9028, 0.704], ["Pr", 0.7982, 0.8023, 0.1896], ["Pr", 0.0049, 0.3955, 0.6707], ["Al", 0.0996, 0.1774, 0.4371], ["Al", 0.9274, 0.0642, 0.2141], ["O", 0.7313, 0.8353, 0.3766], ["O", 0.8979, 0.172, 0.5769], ["O", 0.4754, 0.8425, 0.4725], ["Pr", 0.4106, 0.252, 0.2804], ["O", 0.6861, 0.93, 0.8354], ["Pr", 0.8793, 0.6127, 0.8782], ["Pr", 0.3237, 0.9816, 0.5124], ["O", 0.4199, 0.0761, 0.8842], ["O", 0.9983, 0.107, 0.0869], ["O", 0.9714, 0.9173, 0.252], ["O", 0.2004, 0.51, 0.5949], ["O", 0.4562, 0.094, 0.4058], ["O", 0.8763, 0.4596, 0.0333], ["O", 0.069, 0.256, 0.8261], ["Pr", 0.0993, 0.8246, 0.3855], ["Al", 0.4328, 0.0607, 0.7348], ["O", 0.3026, 0.2138, 0.0998], ["O", 0.6813, 0.5914, 0.859], ["O", 0.2281, 0.9228, 0.0705], ["Al", 0.8249, 0.9233, 0.7768], ["O", 0.0067, 0.6734, 0.0609], ["O", 0.4751, 0.5047, 0.6587], ["Pr", 0.3422, 0.6567, 0.5785], ["O", 0.2163, 0.7158, 0.2154], ["Al", 0.5558, 0.1818, 0.5064], ["Pr", 0.0323, 0.9036, 0.9643], ["O", 0.6628, 0.3072, 0.5534], ["Pr", 0.1381, 0.4654, 0.4016], ["O", 0.54, 0.1059, 0.6422], ["O", 0.2421, 0.5776, 0.0143], ["O", 0.1438, 0.7626, 0.868], ["Pr", 0.6065, 0.8322, 0.6219], ["O", 0.8963, 0.06, 0.818], ["O", 0.8516, 0.607, 0.233], ["Pr", 0.8113, 0.2873, 0.406], ["O", 0.8841, 0.5741, 0.6649], ["Pr", 0.6869, 0.4736, 0.1681], ["O", 0.2064, 0.2351, 0.3442], ["O", 0.6611, 0.6402, 0.5646], ["O", 0.4326, 0.8173, 0.1923], ["O", 0.0683, 0.543, 0.8143], ["O", 0.129, 0.2673, 0.5616], ["Pr", 0.2445, 0.1973, 0.9056], ["Pr", 0.0542, 0.7134, 0.6592], ["Pr", 0.6934, 0.4692, 0.7017], ["Al", 0.7131, 0.9658, 0.9804], ["O", 0.7815, 0.0423, 0.2301], ["Al", 0.1913, 0.6119, 0.872], ["O", 0.7189, 0.1262, 0.0041], ["O", 0.2577, 0.9474, 0.3071], ["O", 0.9499, 0.4196, 0.4655], ["O", 0.456, 0.7347, 0.9693], ["Pr", 0.3284, 0.3418, 0.6407], ["Pr", 0.4057, 0.5817, 0.1866], ["O", 0.6278, 0.9059, 0.0911], ["Pr", 0.3194, 0.8604, 0.8775], ["O", 0.3113, 0.6435, 0.7867]]}, "run_times": ["r²SCAN and HSE06 on the channel's crystal in our DFT code (4 atoms): 11 s on 16 vCPUs (Intel Xeon).", "melt, quench and vibrations of the glass with PET-MAD, 6 runs (100 atoms): 1,704 to 2,248 s each on 4 vCPUs (AMD EPYC).", "r²SCAN relaxation of the glass in our DFT code, 6 runs (100 atoms): 174 to 504 s each on 16 vCPUs (AMD EPYC).", "levels of the glass in our DFT code, once with HSE06 and twice with dielectric-dependent PBE0, 6 runs (100 atoms): 369 to 970 s each on 16 vCPUs (AMD EPYC, Intel Xeon).", "melt and quench of the insulator on the channel with PET-MAD, 10 runs (277 atoms): 796 to 1,995 s each on 16 vCPUs (AMD EPYC).", "r²SCAN relaxation of the stack in our DFT code, 10 runs (367 atoms): 469 to 1,145 s each on 16 vCPUs (Intel Xeon)."]}